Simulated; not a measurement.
{"formula": "K2LiAlF6", "space_group": "Fm-3m", "property": "large polarons", "method": {"name": "r²SCAN, by Fröhlich's model and Feynman's solution of it, from the band masses, the Born charges and the vibrations at Γ", "program": "dft", "known_error": "In our tests on six simple semiconductors and halides, the electrons' coupling lay within 20% of the value that follows from measurements in five (listed by Devreese, arXiv:cond-mat/0004497) and was half of it in CuCl (whose measured phonon we took from memory), and holes, edges of d or f bands and compounds of Pb, Bi or Po weren't tested."}, "notes": ["Masses are in electron masses, at the polar phonons' energy from each band edge, and α is the Fröhlich coupling. The model leaves out short-range forces, which can trap a carrier whatever its α.", "The remaining notes are on the crystal's structure and ground state.", "The gap of a halide in r²SCAN is typically 25 to 35% too narrow, by our tests."], "caution": "Some of these results are doubtful; see the notes after them.", "values": {"electron_frohlich_coupling": 4.14, "electron_polaron_binding_meV": 247, "electron_polaron_mass_m_e": 1.5, "hole_frohlich_coupling": 11.4, "hole_polaron_binding_meV": null, "hole_polaron_mass_m_e": null, "mean_longitudinal_polar_phonon_meV": 56}, "structure": {"cell": {"a": 7.816}, "sites": [["K", "8c", 0.25, 0.25, 0.25], ["Li", "4a", 0, 0, 0], ["Al", "4b", 0.5, 0.5, 0.5], ["F", "24e", 0.2671, 0, 0]], "relaxed_in": "r²SCAN", "starting_structure": "a measured one from the Crystallography Open Database"}, "ground_state": {"method": "r²SCAN", "program": "dft", "energy_above_hull_meV_per_atom": 0, "magnetic_order": "none"}, "notes_on_the_results": {"notes": ["ε∞ is 2.03 and ε₀ is 6.90, and 1/ε∞ − 1/ε₀, as a mean over directions, is 0.348. The longitudinal polar modes that screen most lie between 44 and 81 meV.", "Electrons, at Γ: the conductivity mass is 0.56, and α uses ⟨√m⟩² = 0.56. Summed over the polar modes, α is 4.14, and with a mean phonon of 56 meV the length √(ħ/2mω) is 11.0 Å. The polaron is bound by 247 meV, and its mass is 1.5.", "Holes, at Γ: the conductivity mass is 4.0, and α uses ⟨√m⟩² = 4.3, over 3 bands. Summed over the polar modes, α is 11.41, and with a mean phonon of 56 meV the length √(ħ/2mω) is 4.0 Å. The polaron is bound by 935 meV, and its mass is 1300. The bands' mixing, which is left out, would make the polaron heavier. By direction and band, the masses run from about 2.0 to 34 or more, so one mass stands for them only roughly. The polaron's binding and mass count as no value, since so strongly coupled a carrier may well trap itself and hop, which a large polaron's model doesn't describe."]}, "run_times": {"this_property": ["r²SCAN DFPT Γ-point phonons, permittivity and Born charges with their ground state (10 atoms, 4×4×4 k-mesh, further k-points of its own for the field's response): 27 s on 4 vCPUs (AMD EPYC).", "r²SCAN single point with band energies (10 atoms, 4×4×4 k-mesh, bands at 49 k-points): 7 s on 4 vCPUs (AMD EPYC).", "Together these used 2.3 vCPU-minutes."]}}